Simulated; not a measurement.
{"formula": "V2O5", "space_group": "Pmmn", "property": "surface energy and band edges", "of": {"face": "(0 0 1)", "termination": "O, with V at 1.58 Å beneath it as cut"}, "method": {"name": "r²SCAN+rVV10 on a slab, with HSE06 for the band edges that are marked so", "program": "dft", "known_error": "In our tests on ten faces, ionisation energies were on average 0.4 eV off in HSE06 and 0.8 in r²SCAN, and up to 1.1 and 1.7 too low (MgO), and seven faces' affinities 0.3 and 0.4 eV off on average, and up to 0.9 and 1.2; the surface energy is untested."}, "notes": ["The cut breaks no bond between nearest neighbours.", "The slab is bare and stoichiometric. A learned potential (PET-OMat) chose its cut and starting positions, from which r²SCAN+rVV10 relaxed it, with its middle held. A reconstruction may have been missed.", "The remaining notes are on the crystal's structure and ground state.", "A real form can lie above another if it is made at high pressure or temperature. DFT can also misrank two forms, as r²SCAN puts rutile above anatase, and hcp Co above bcc.", "In our tests on thirteen oxides of pentavalent V, the gap in r²SCAN was from 13% narrower than the measured one to 30% wider, and more often wider."], "caution": "The crystal's structure or ground state is in some doubt; see the notes after the results.", "structure": {"origin_choice": 2, "cell": {"a": 3.535, "b": 11.564, "c": 4.222}, "sites": [["V", "4e", 0.25, 0.1018, 0.1118], ["O", "2a", 0.25, 0.25, 0.0064], ["O", "4e", 0.25, 0.1032, 0.4852], ["O", "4e", 0.25, 0.5687, 0.9962]], "relaxed_in": "r²SCAN+rVV10", "starting_structure": "a calculated one from the Materials Project", "slab": {"atoms": 70, "thickness_A": 21.1, "surface_cell": {"a": 3.54, "b": 11.56, "gamma": 90.0}}}, "values": {"surface_energy_J_per_m2": 0.26, "ionisation_energy_eV": 8.91, "electron_affinity_eV": 6.86, "ionisation_energy_hse06_eV": 9.64, "electron_affinity_hse06_eV": 6.37, "gap_at_face_eV": 2.05, "tensile_surface_stress_averaged_over_directions_N_per_m": 0.9, "outer_atoms_move_out_from_slab_middle_A": {"O": 0.04}}, "measured": ["Measured on V2O5 (Pmmn): electron affinity 6.46 eV."], "ground_state": {"method": "r²SCAN+rVV10", "program": "dft", "energy_above_hull_meV_per_atom": 13, "magnetic_order": "none"}, "notes_on_the_results": {"notes": ["The remaining notes are on the crystal's structure and ground state.", "The crystal's relaxation began in space group Pnma with 28 atoms in the primitive cell, and ended within 0.03 Å of the higher symmetry of space group Pmmn.", "The crystal lies 13 meV per atom above another structure of this formula, one from our own calculations in space group P4/n."]}, "run_times": {"this_property": ["The learned potential PET-OMat, first guess at the structure, which DFT may not use (14 atoms): 7 s on 4 vCPUs (AMD EPYC).", "The learned potential PET-OMat, screening and relaxations of candidate slabs (at most 128 atoms, 12 faces): 4.3 min on 16 vCPUs (AMD EPYC).", "r²SCAN+rVV10 relaxation in a fixed cell, 2 runs (10 k-points, cell with vacuum): 17 s (42 atoms, 5 steps) and 29 s (70 atoms, 6 steps) on 16 vCPUs (Intel Xeon).", "r²SCAN+rVV10 single point, 2 runs (12 k-points, cell with vacuum): 13 s (42 atoms) and 23 s (70 atoms) on 16 vCPUs (Intel Xeon).", "r²SCAN+rVV10 single point, 2 runs: 8 s (14 atoms, 72 k-points) and 25 s (42 atoms, 8 k-points, cell with vacuum) on 4 vCPUs (Intel Xeon).", "r²SCAN+rVV10 single point with band energies (70 atoms, 12 k-points, bands at 23 k-points, cell with vacuum): 38 s on 16 vCPUs (Intel Xeon).", "r²SCAN+rVV10 single point with band energies, 2 runs (14 atoms, bands at 1 k-point): 5 s (64 k-points) and 5 s (36 k-points) on 4 vCPUs (Intel Xeon).", "HSE06 single point with band energies (14 atoms, 64 k-points, bands at 3 k-points): 19 s on 16 vCPUs (AMD EPYC).", "HSE06 single point (42 atoms, 8 k-points, cell with vacuum): 72 s on 16 vCPUs (Intel Xeon).", "Together these used 2.1 vCPU-hours."]}}